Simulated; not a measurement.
{"series": "A molecule breaks one of a surface atom's bonds (the etchant: HX; the proton's relay: none; the surface: Si(100)-(2×1), with one X on each dimer atom; the site: 1; the bond: to *Si (a back bond); the atom's end groups: X; the atom's bonds to the solid: 3; the strain, in %: -2)", "what_changes": "the halogen X", "about": "These values are gathered from the members' own records, and the series may have further members that aren't given here. A pair of members is compared in the methods that have both. The methods disagree on it if two put it in opposite orders, each by more than any stated margin, and it's otherwise too close to tell if one is within that margin. Signs are counted likewise. A percentage is null where the mean size is within the margin. Agreement between methods doesn't show that they're right.", "quantities": [{"quantity": "the barrier from the lowest earlier minimum on the surface to the saddle, in eV", "methods_and_checks": [{"for": ["F"], "about": "Plane-wave PAW DFT on slabs in VASP 6.6.1, with no zero-point terms. A learned potential proposed the structures, r²SCAN+rVV10 converged them, and any other method is a single point on those. Where 17 saddles from the same search were set against experiments, mostly for small molecules on silicon and metals, r²SCAN+rVV10's energy from the gas was off by 0.38 eV on average (70% of their mean size), and too low in 16. Against seven measured activation energies of eliminations from silanes, halodisilanes and germanes in the gas, r²SCAN+rVV10 with zero-point terms was off by 0.18 eV on average (8%), and missed our mark on the changes between like reactions (0.28 eV off, or about 100% of their mean size). On those molecules ωB97M-V (7%) and CCSD(T) (5%) met our marks. The highest step of one atom's removal didn't predict the measured activation energies of eight whole etches of Si and SiO₂, and missed our mark. Three of those, all by halogens or their atoms, had a stage for which no path to a stable product was found, and the other five were off by 0.8 eV on average (about 80%). These checks, and any counts of repeated searches, are from calculations in our DFT code, another code. The quickest 26 of 28 steps that were searched afresh in both codes had the same sort of outcome, though in one a search found only a part of the path. Their r²SCAN+rVV10 barriers and other energies differed by a mean 0.018 eV (under 2%), and by at most 0.05 eV but for two reaction energies (0.13 and 0.28 eV), whose searches probably found different products. The other 2 weren't compared. RPBE has no dispersion term, so can put a state that dispersion binds, as it does a large adsorbed molecule, far too high. The methods' agreement is therefore also counted without it. A value “on a cluster” is a hybrid's on the slab, corrected to the named method on a cluster that is cut from it, and so isn't independent of that hybrid's."}, {"for": ["Cl"], "about": "Plane-wave PAW DFT on slabs in VASP 6.6.1, with no zero-point terms. A learned potential proposed the structures, r²SCAN+rVV10 converged them, and any other method is a single point on those. Where 17 saddles from the same search were set against experiments, mostly for small molecules on silicon and metals, r²SCAN+rVV10's energy from the gas was off by 0.38 eV on average (70% of their mean size), and too low in 16. Against seven measured activation energies of eliminations from silanes, halodisilanes and germanes in the gas, r²SCAN+rVV10 with zero-point terms was off by 0.18 eV on average (8%), and missed our mark on the changes between like reactions (0.28 eV off, or about 100% of their mean size). On those molecules ωB97M-V (7%) and CCSD(T) (5%) met our marks. The highest step of one atom's removal didn't predict the measured activation energies of eight whole etches of Si and SiO₂, and missed our mark. Three of those, all by halogens or their atoms, had a stage for which no path to a stable product was found, and the other five were off by 0.8 eV on average (about 80%). These checks, and any counts of repeated searches, are from calculations in our DFT code, another code. The quickest 26 of 28 steps that were searched afresh in both codes had the same sort of outcome, though in one a search found only a part of the path. Their r²SCAN+rVV10 barriers and other energies differed by a mean 0.018 eV (under 2%), and by at most 0.05 eV but for two reaction energies (0.13 and 0.28 eV), whose searches probably found different products. The other 2 weren't compared. RPBE has no dispersion term, so can put a state that dispersion binds, as it does a large adsorbed molecule, far too high. The methods' agreement is therefore also counted without it."}], "members": [{"member": "F", "r²SCAN+rVV10": 1.57, "HSE06-D3(BJ)": 1.69, "rev-vdW-DF2": 1.5, "RPBE": 1.53, "ωB97M-V on a cluster": 1.74}, {"member": "Cl", "note": "Its own record lists a doubt. The path's start lies 0.57 eV above the adsorbed complex. No path up to it was converged, so a higher saddle may lie there. At its highest saddle the H enters the bond while the Cl goes to a third atom. The acid then adds across the bond the other way round, and the H and the Cl change places. ", "r²SCAN+rVV10": 1.68, "HSE06-D3(BJ)": 1.77, "rev-vdW-DF2": 1.51, "RPBE": 2.23}], "agreement": {"margin": 0.03, "all methods but RPBE and ωB97M-V on a cluster": {"on_each_member's_sign": {"agree": 2, "disagree": 0}, "on_each_pair's_order": {"agree": 0, "disagree": 0, "too_close_to_tell": 1}}, "all methods": {"on_each_member's_sign": {"agree": 2, "disagree": 0}, "on_each_pair's_order": {"agree": 0, "disagree": 0, "too_close_to_tell": 1}}, "HSE06-D3(BJ) against r²SCAN+rVV10": {"on_each_member's_sign": {"agree": 2, "disagree": 0}, "on_each_pair's_order": {"agree": 1, "disagree": 0}, "mean_difference": 0.105, "mean_absolute_difference_as_percent_of_the_mean_size": 6.5, "mean_absolute_difference_in_changes_between_members_as_percent_of_their_mean_size": 27.3}, "rev-vdW-DF2 against r²SCAN+rVV10": {"on_each_member's_sign": {"agree": 2, "disagree": 0}, "on_each_pair's_order": {"agree": 0, "disagree": 0, "too_close_to_tell": 1}, "mean_difference": -0.12, "mean_absolute_difference_as_percent_of_the_mean_size": 7.4, "mean_absolute_difference_in_changes_between_members_as_percent_of_their_mean_size": 90.9}, "RPBE against r²SCAN+rVV10": {"on_each_member's_sign": {"agree": 2, "disagree": 0}, "on_each_pair's_order": {"agree": 1, "disagree": 0}, "mean_difference": 0.255, "mean_absolute_difference_as_percent_of_the_mean_size": 18.2, "mean_absolute_difference_in_changes_between_members_as_percent_of_their_mean_size": 536.4}}}, {"quantity": "the largest rise on the whole way from the reactants to the products, any desorption included, in eV", "methods_and_checks": [{"for": ["F"], "about": "Plane-wave PAW DFT on slabs in VASP 6.6.1, with no zero-point terms. A learned potential proposed the structures, r²SCAN+rVV10 converged them, and any other method is a single point on those. Where 17 saddles from the same search were set against experiments, mostly for small molecules on silicon and metals, r²SCAN+rVV10's energy from the gas was off by 0.38 eV on average (70% of their mean size), and too low in 16. Against seven measured activation energies of eliminations from silanes, halodisilanes and germanes in the gas, r²SCAN+rVV10 with zero-point terms was off by 0.18 eV on average (8%), and missed our mark on the changes between like reactions (0.28 eV off, or about 100% of their mean size). On those molecules ωB97M-V (7%) and CCSD(T) (5%) met our marks. The highest step of one atom's removal didn't predict the measured activation energies of eight whole etches of Si and SiO₂, and missed our mark. Three of those, all by halogens or their atoms, had a stage for which no path to a stable product was found, and the other five were off by 0.8 eV on average (about 80%). These checks, and any counts of repeated searches, are from calculations in our DFT code, another code. The quickest 26 of 28 steps that were searched afresh in both codes had the same sort of outcome, though in one a search found only a part of the path. Their r²SCAN+rVV10 barriers and other energies differed by a mean 0.018 eV (under 2%), and by at most 0.05 eV but for two reaction energies (0.13 and 0.28 eV), whose searches probably found different products. The other 2 weren't compared. RPBE has no dispersion term, so can put a state that dispersion binds, as it does a large adsorbed molecule, far too high. The methods' agreement is therefore also counted without it. A value “on a cluster” is a hybrid's on the slab, corrected to the named method on a cluster that is cut from it, and so isn't independent of that hybrid's."}, {"for": ["Cl"], "about": "Plane-wave PAW DFT on slabs in VASP 6.6.1, with no zero-point terms. A learned potential proposed the structures, r²SCAN+rVV10 converged them, and any other method is a single point on those. Where 17 saddles from the same search were set against experiments, mostly for small molecules on silicon and metals, r²SCAN+rVV10's energy from the gas was off by 0.38 eV on average (70% of their mean size), and too low in 16. Against seven measured activation energies of eliminations from silanes, halodisilanes and germanes in the gas, r²SCAN+rVV10 with zero-point terms was off by 0.18 eV on average (8%), and missed our mark on the changes between like reactions (0.28 eV off, or about 100% of their mean size). On those molecules ωB97M-V (7%) and CCSD(T) (5%) met our marks. The highest step of one atom's removal didn't predict the measured activation energies of eight whole etches of Si and SiO₂, and missed our mark. Three of those, all by halogens or their atoms, had a stage for which no path to a stable product was found, and the other five were off by 0.8 eV on average (about 80%). These checks, and any counts of repeated searches, are from calculations in our DFT code, another code. The quickest 26 of 28 steps that were searched afresh in both codes had the same sort of outcome, though in one a search found only a part of the path. Their r²SCAN+rVV10 barriers and other energies differed by a mean 0.018 eV (under 2%), and by at most 0.05 eV but for two reaction energies (0.13 and 0.28 eV), whose searches probably found different products. The other 2 weren't compared. RPBE has no dispersion term, so can put a state that dispersion binds, as it does a large adsorbed molecule, far too high. The methods' agreement is therefore also counted without it."}], "members": [{"member": "F", "r²SCAN+rVV10": 1.57, "HSE06-D3(BJ)": 1.69, "rev-vdW-DF2": 1.5, "RPBE": 1.57, "ωB97M-V on a cluster": 1.74}, {"member": "Cl", "note": "Its own record lists a doubt. At its highest saddle the H enters the bond while the Cl goes to a third atom. The acid then adds across the bond the other way round, and the H and the Cl change places. ", "r²SCAN+rVV10": 1.68, "HSE06-D3(BJ)": 1.77, "rev-vdW-DF2": 1.51, "RPBE": 2.29}], "agreement": {"margin": 0.03, "all methods but RPBE and ωB97M-V on a cluster": {"on_each_member's_sign": {"agree": 2, "disagree": 0}, "on_each_pair's_order": {"agree": 0, "disagree": 0, "too_close_to_tell": 1}}, "all methods": {"on_each_member's_sign": {"agree": 2, "disagree": 0}, "on_each_pair's_order": {"agree": 0, "disagree": 0, "too_close_to_tell": 1}}, "HSE06-D3(BJ) against r²SCAN+rVV10": {"on_each_member's_sign": {"agree": 2, "disagree": 0}, "on_each_pair's_order": {"agree": 1, "disagree": 0}, "mean_difference": 0.105, "mean_absolute_difference_as_percent_of_the_mean_size": 6.5, "mean_absolute_difference_in_changes_between_members_as_percent_of_their_mean_size": 27.3}, "rev-vdW-DF2 against r²SCAN+rVV10": {"on_each_member's_sign": {"agree": 2, "disagree": 0}, "on_each_pair's_order": {"agree": 0, "disagree": 0, "too_close_to_tell": 1}, "mean_difference": -0.12, "mean_absolute_difference_as_percent_of_the_mean_size": 7.4, "mean_absolute_difference_in_changes_between_members_as_percent_of_their_mean_size": 90.9}, "RPBE against r²SCAN+rVV10": {"on_each_member's_sign": {"agree": 2, "disagree": 0}, "on_each_pair's_order": {"agree": 1, "disagree": 0}, "mean_difference": 0.305, "mean_absolute_difference_as_percent_of_the_mean_size": 18.8, "mean_absolute_difference_in_changes_between_members_as_percent_of_their_mean_size": 554.5}}}, {"quantity": "the saddle's energy from the gas, in eV", "methods_and_checks": [{"for": ["F"], "about": "Plane-wave PAW DFT on slabs in VASP 6.6.1, with no zero-point terms. A learned potential proposed the structures, r²SCAN+rVV10 converged them, and any other method is a single point on those. Where 17 saddles from the same search were set against experiments, mostly for small molecules on silicon and metals, r²SCAN+rVV10's energy from the gas was off by 0.38 eV on average (70% of their mean size), and too low in 16. Against seven measured activation energies of eliminations from silanes, halodisilanes and germanes in the gas, r²SCAN+rVV10 with zero-point terms was off by 0.18 eV on average (8%), and missed our mark on the changes between like reactions (0.28 eV off, or about 100% of their mean size). On those molecules ωB97M-V (7%) and CCSD(T) (5%) met our marks. The highest step of one atom's removal didn't predict the measured activation energies of eight whole etches of Si and SiO₂, and missed our mark. Three of those, all by halogens or their atoms, had a stage for which no path to a stable product was found, and the other five were off by 0.8 eV on average (about 80%). These checks, and any counts of repeated searches, are from calculations in our DFT code, another code. The quickest 26 of 28 steps that were searched afresh in both codes had the same sort of outcome, though in one a search found only a part of the path. Their r²SCAN+rVV10 barriers and other energies differed by a mean 0.018 eV (under 2%), and by at most 0.05 eV but for two reaction energies (0.13 and 0.28 eV), whose searches probably found different products. The other 2 weren't compared. RPBE has no dispersion term, so can put a state that dispersion binds, as it does a large adsorbed molecule, far too high. The methods' agreement is therefore also counted without it. A value “on a cluster” is a hybrid's on the slab, corrected to the named method on a cluster that is cut from it, and so isn't independent of that hybrid's."}, {"for": ["Cl"], "about": "Plane-wave PAW DFT on slabs in VASP 6.6.1, with no zero-point terms. A learned potential proposed the structures, r²SCAN+rVV10 converged them, and any other method is a single point on those. Where 17 saddles from the same search were set against experiments, mostly for small molecules on silicon and metals, r²SCAN+rVV10's energy from the gas was off by 0.38 eV on average (70% of their mean size), and too low in 16. Against seven measured activation energies of eliminations from silanes, halodisilanes and germanes in the gas, r²SCAN+rVV10 with zero-point terms was off by 0.18 eV on average (8%), and missed our mark on the changes between like reactions (0.28 eV off, or about 100% of their mean size). On those molecules ωB97M-V (7%) and CCSD(T) (5%) met our marks. The highest step of one atom's removal didn't predict the measured activation energies of eight whole etches of Si and SiO₂, and missed our mark. Three of those, all by halogens or their atoms, had a stage for which no path to a stable product was found, and the other five were off by 0.8 eV on average (about 80%). These checks, and any counts of repeated searches, are from calculations in our DFT code, another code. The quickest 26 of 28 steps that were searched afresh in both codes had the same sort of outcome, though in one a search found only a part of the path. Their r²SCAN+rVV10 barriers and other energies differed by a mean 0.018 eV (under 2%), and by at most 0.05 eV but for two reaction energies (0.13 and 0.28 eV), whose searches probably found different products. The other 2 weren't compared. RPBE has no dispersion term, so can put a state that dispersion binds, as it does a large adsorbed molecule, far too high. The methods' agreement is therefore also counted without it."}], "members": [{"member": "F", "r²SCAN+rVV10": 1.15, "HSE06-D3(BJ)": 1.38, "rev-vdW-DF2": 1.16, "RPBE": 1.57, "ωB97M-V on a cluster": 1.4}, {"member": "Cl", "note": "Its own record lists a doubt. At its highest saddle the H enters the bond while the Cl goes to a third atom. The acid then adds across the bond the other way round, and the H and the Cl change places. ", "r²SCAN+rVV10": 1.51, "HSE06-D3(BJ)": 1.61, "rev-vdW-DF2": 1.36, "RPBE": 2.29}], "agreement": {"margin": 0.03, "all methods but RPBE and ωB97M-V on a cluster": {"on_each_member's_sign": {"agree": 2, "disagree": 0}, "on_each_pair's_order": {"agree": 1, "disagree": 0}}, "all methods": {"on_each_member's_sign": {"agree": 2, "disagree": 0}, "on_each_pair's_order": {"agree": 1, "disagree": 0}}, "HSE06-D3(BJ) against r²SCAN+rVV10": {"on_each_member's_sign": {"agree": 2, "disagree": 0}, "on_each_pair's_order": {"agree": 1, "disagree": 0}, "mean_difference": 0.165, "mean_absolute_difference_as_percent_of_the_mean_size": 12.4, "mean_absolute_difference_in_changes_between_members_as_percent_of_their_mean_size": 36.1}, "rev-vdW-DF2 against r²SCAN+rVV10": {"on_each_member's_sign": {"agree": 2, "disagree": 0}, "on_each_pair's_order": {"agree": 1, "disagree": 0}, "mean_difference": -0.07, "mean_absolute_difference_as_percent_of_the_mean_size": 6.0, "mean_absolute_difference_in_changes_between_members_as_percent_of_their_mean_size": 44.4}, "RPBE against r²SCAN+rVV10": {"on_each_member's_sign": {"agree": 2, "disagree": 0}, "on_each_pair's_order": {"agree": 1, "disagree": 0}, "mean_difference": 0.6, "mean_absolute_difference_as_percent_of_the_mean_size": 45.1, "mean_absolute_difference_in_changes_between_members_as_percent_of_their_mean_size": 100.0}}}, {"quantity": "the adsorption energy, in eV", "methods_and_checks": [{"for": ["F"], "about": "Plane-wave PAW DFT on slabs in VASP 6.6.1, with no zero-point terms. A learned potential proposed the structures, r²SCAN+rVV10 converged them, and any other method is a single point on those. Where 17 saddles from the same search were set against experiments, mostly for small molecules on silicon and metals, r²SCAN+rVV10's energy from the gas was off by 0.38 eV on average (70% of their mean size), and too low in 16. Against seven measured activation energies of eliminations from silanes, halodisilanes and germanes in the gas, r²SCAN+rVV10 with zero-point terms was off by 0.18 eV on average (8%), and missed our mark on the changes between like reactions (0.28 eV off, or about 100% of their mean size). On those molecules ωB97M-V (7%) and CCSD(T) (5%) met our marks. The highest step of one atom's removal didn't predict the measured activation energies of eight whole etches of Si and SiO₂, and missed our mark. Three of those, all by halogens or their atoms, had a stage for which no path to a stable product was found, and the other five were off by 0.8 eV on average (about 80%). These checks, and any counts of repeated searches, are from calculations in our DFT code, another code. The quickest 26 of 28 steps that were searched afresh in both codes had the same sort of outcome, though in one a search found only a part of the path. Their r²SCAN+rVV10 barriers and other energies differed by a mean 0.018 eV (under 2%), and by at most 0.05 eV but for two reaction energies (0.13 and 0.28 eV), whose searches probably found different products. The other 2 weren't compared. RPBE has no dispersion term, so can put a state that dispersion binds, as it does a large adsorbed molecule, far too high. The methods' agreement is therefore also counted without it. A value “on a cluster” is a hybrid's on the slab, corrected to the named method on a cluster that is cut from it, and so isn't independent of that hybrid's."}, {"for": ["Cl"], "about": "Plane-wave PAW DFT on slabs in VASP 6.6.1, with no zero-point terms. A learned potential proposed the structures, r²SCAN+rVV10 converged them, and any other method is a single point on those. Where 17 saddles from the same search were set against experiments, mostly for small molecules on silicon and metals, r²SCAN+rVV10's energy from the gas was off by 0.38 eV on average (70% of their mean size), and too low in 16. Against seven measured activation energies of eliminations from silanes, halodisilanes and germanes in the gas, r²SCAN+rVV10 with zero-point terms was off by 0.18 eV on average (8%), and missed our mark on the changes between like reactions (0.28 eV off, or about 100% of their mean size). On those molecules ωB97M-V (7%) and CCSD(T) (5%) met our marks. The highest step of one atom's removal didn't predict the measured activation energies of eight whole etches of Si and SiO₂, and missed our mark. Three of those, all by halogens or their atoms, had a stage for which no path to a stable product was found, and the other five were off by 0.8 eV on average (about 80%). These checks, and any counts of repeated searches, are from calculations in our DFT code, another code. The quickest 26 of 28 steps that were searched afresh in both codes had the same sort of outcome, though in one a search found only a part of the path. Their r²SCAN+rVV10 barriers and other energies differed by a mean 0.018 eV (under 2%), and by at most 0.05 eV but for two reaction energies (0.13 and 0.28 eV), whose searches probably found different products. The other 2 weren't compared. RPBE has no dispersion term, so can put a state that dispersion binds, as it does a large adsorbed molecule, far too high. The methods' agreement is therefore also counted without it."}], "members": [{"member": "F", "r²SCAN+rVV10": -0.42, "HSE06-D3(BJ)": -0.31, "rev-vdW-DF2": -0.34, "RPBE": 0.04, "ωB97M-V on a cluster": -0.34}, {"member": "Cl", "note": "Its own record lists a doubt.", "r²SCAN+rVV10": -0.17, "HSE06-D3(BJ)": -0.16, "rev-vdW-DF2": -0.15, "RPBE": 0.06}], "agreement": {"margin": 0.03, "all methods but RPBE and ωB97M-V on a cluster": {"on_each_member's_sign": {"agree": 2, "disagree": 0}, "on_each_pair's_order": {"agree": 1, "disagree": 0}}, "all methods": {"on_each_member's_sign": {"agree": 0, "disagree": 2}, "on_each_pair's_order": {"agree": 0, "disagree": 0, "too_close_to_tell": 1}}, "HSE06-D3(BJ) against r²SCAN+rVV10": {"on_each_member's_sign": {"agree": 2, "disagree": 0}, "on_each_pair's_order": {"agree": 1, "disagree": 0}, "mean_difference": 0.06, "mean_absolute_difference_as_percent_of_the_mean_size": 20.3, "mean_absolute_difference_in_changes_between_members_as_percent_of_their_mean_size": 40.0}, "rev-vdW-DF2 against r²SCAN+rVV10": {"on_each_member's_sign": {"agree": 2, "disagree": 0}, "on_each_pair's_order": {"agree": 1, "disagree": 0}, "mean_difference": 0.05, "mean_absolute_difference_as_percent_of_the_mean_size": 16.9, "mean_absolute_difference_in_changes_between_members_as_percent_of_their_mean_size": 24.0}, "RPBE against r²SCAN+rVV10": {"on_each_member's_sign": {"agree": 0, "disagree": 2}, "on_each_pair's_order": {"agree": 0, "disagree": 0, "too_close_to_tell": 1}, "mean_difference": 0.345, "mean_absolute_difference_as_percent_of_the_mean_size": 116.9, "mean_absolute_difference_in_changes_between_members_as_percent_of_their_mean_size": 92.0}}}, {"quantity": "the reaction energy, in eV", "methods_and_checks": [{"for": ["F"], "about": "Plane-wave PAW DFT on slabs in VASP 6.6.1, with no zero-point terms. A learned potential proposed the structures, r²SCAN+rVV10 converged them, and any other method is a single point on those. Where 17 saddles from the same search were set against experiments, mostly for small molecules on silicon and metals, r²SCAN+rVV10's energy from the gas was off by 0.38 eV on average (70% of their mean size), and too low in 16. Against seven measured activation energies of eliminations from silanes, halodisilanes and germanes in the gas, r²SCAN+rVV10 with zero-point terms was off by 0.18 eV on average (8%), and missed our mark on the changes between like reactions (0.28 eV off, or about 100% of their mean size). On those molecules ωB97M-V (7%) and CCSD(T) (5%) met our marks. The highest step of one atom's removal didn't predict the measured activation energies of eight whole etches of Si and SiO₂, and missed our mark. Three of those, all by halogens or their atoms, had a stage for which no path to a stable product was found, and the other five were off by 0.8 eV on average (about 80%). These checks, and any counts of repeated searches, are from calculations in our DFT code, another code. The quickest 26 of 28 steps that were searched afresh in both codes had the same sort of outcome, though in one a search found only a part of the path. Their r²SCAN+rVV10 barriers and other energies differed by a mean 0.018 eV (under 2%), and by at most 0.05 eV but for two reaction energies (0.13 and 0.28 eV), whose searches probably found different products. The other 2 weren't compared. RPBE has no dispersion term, so can put a state that dispersion binds, as it does a large adsorbed molecule, far too high. The methods' agreement is therefore also counted without it. A value “on a cluster” is a hybrid's on the slab, corrected to the named method on a cluster that is cut from it, and so isn't independent of that hybrid's."}, {"for": ["Cl"], "about": "Plane-wave PAW DFT on slabs in VASP 6.6.1, with no zero-point terms. A learned potential proposed the structures, r²SCAN+rVV10 converged them, and any other method is a single point on those. Where 17 saddles from the same search were set against experiments, mostly for small molecules on silicon and metals, r²SCAN+rVV10's energy from the gas was off by 0.38 eV on average (70% of their mean size), and too low in 16. Against seven measured activation energies of eliminations from silanes, halodisilanes and germanes in the gas, r²SCAN+rVV10 with zero-point terms was off by 0.18 eV on average (8%), and missed our mark on the changes between like reactions (0.28 eV off, or about 100% of their mean size). On those molecules ωB97M-V (7%) and CCSD(T) (5%) met our marks. The highest step of one atom's removal didn't predict the measured activation energies of eight whole etches of Si and SiO₂, and missed our mark. Three of those, all by halogens or their atoms, had a stage for which no path to a stable product was found, and the other five were off by 0.8 eV on average (about 80%). These checks, and any counts of repeated searches, are from calculations in our DFT code, another code. The quickest 26 of 28 steps that were searched afresh in both codes had the same sort of outcome, though in one a search found only a part of the path. Their r²SCAN+rVV10 barriers and other energies differed by a mean 0.018 eV (under 2%), and by at most 0.05 eV but for two reaction energies (0.13 and 0.28 eV), whose searches probably found different products. The other 2 weren't compared. RPBE has no dispersion term, so can put a state that dispersion binds, as it does a large adsorbed molecule, far too high. The methods' agreement is therefore also counted without it."}], "members": [{"member": "F", "r²SCAN+rVV10": -0.76, "HSE06-D3(BJ)": -0.49, "rev-vdW-DF2": -0.6, "RPBE": -0.19, "ωB97M-V on a cluster": -0.69}, {"member": "Cl", "note": "Its own record lists a doubt.", "r²SCAN+rVV10": 0.27, "HSE06-D3(BJ)": 0.35, "rev-vdW-DF2": 0.27, "RPBE": 1.13}], "agreement": {"margin": 0.03, "all methods but RPBE and ωB97M-V on a cluster": {"on_each_member's_sign": {"agree": 2, "disagree": 0}, "on_each_pair's_order": {"agree": 1, "disagree": 0}}, "all methods": {"on_each_member's_sign": {"agree": 2, "disagree": 0}, "on_each_pair's_order": {"agree": 1, "disagree": 0}}, "HSE06-D3(BJ) against r²SCAN+rVV10": {"on_each_member's_sign": {"agree": 2, "disagree": 0}, "on_each_pair's_order": {"agree": 1, "disagree": 0}, "mean_difference": 0.175, "mean_absolute_difference_as_percent_of_the_mean_size": 34.0, "mean_absolute_difference_in_changes_between_members_as_percent_of_their_mean_size": 18.4}, "rev-vdW-DF2 against r²SCAN+rVV10": {"on_each_member's_sign": {"agree": 2, "disagree": 0}, "on_each_pair's_order": {"agree": 1, "disagree": 0}, "mean_difference": 0.08, "mean_absolute_difference_as_percent_of_the_mean_size": 15.5, "mean_absolute_difference_in_changes_between_members_as_percent_of_their_mean_size": 15.5}, "RPBE against r²SCAN+rVV10": {"on_each_member's_sign": {"agree": 2, "disagree": 0}, "on_each_pair's_order": {"agree": 1, "disagree": 0}, "mean_difference": 0.715, "mean_absolute_difference_as_percent_of_the_mean_size": 138.8, "mean_absolute_difference_in_changes_between_members_as_percent_of_their_mean_size": 28.2}}}]}